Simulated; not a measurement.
{"formula": "TlMnPuCl6", "space_group": "P-31c", "property": "effective masses", "method": {"name": "r²SCAN+U+rVV10 without spin–orbit coupling or phonons, as the bare bands' conductivity masses, averaged over each edge's carriers at 300 K", "program": "The DFT code and BoltzTraP2 26.3.1"}, "notes": ["A carrier's mass is the harmonic mean over directions.", "The distance to the next band is the least at one k-point, among the states within 0.1 eV of the edge.", "The masses are averaged over magnetic domains.", "A density-of-states mass is that of one band with both spins which would hold as many carriers.", "The moments are held in their order, which a real crystal may have lost at 300 K. Another order, even of nearly the same energy, can halve or double a heavy mass.", "Values are capped at 50 mₑ. A heavier mass is only rough, and the interpolation's noise can make it far too light.", "These masses can depend strongly on the U, and with the same U two codes differed by a quarter in one of our tests. Real carriers in such a crystal may hop as small polarons, which are left out.", "In reality an actinide's 5f bands are much changed by spin–orbit coupling and by correlation, which are left out, so the figures for any edge that is made of them are only a rough guide.", "The remaining notes are on the crystal's structure and ground state.", "A partly filled 5f shell has several states in r²SCAN, and a calculation can end in one that is up to 0.1 eV per atom above the lowest, with another gap and another ranking of the magnetic orders.", "r²SCAN puts the filled 5f levels of plutonium too high and the empty ones too low, so the real gap may be much wider than r²SCAN's, as it was by 1.5 to 2 eV in our tests of three dioxides.", "With spin–orbit coupling a gap in r²SCAN+U+rVV10 is usually too narrow, so it needn't be nearer the real one than the gap without.", "r²SCAN+U+rVV10 can choose the wrong magnetic order, or give one to a crystal that really has none."], "caution": "Some of these results are doubtful; see the notes after them.", "values": {"electron_mass_mₑ": 45, "electron_masses_by_direction_mₑ": {"in the ab plane": 31, "along c": "over 50"}, "electron_density_of_states_mass_mₑ": 11, "effective_density_of_conduction_states_at_300_K_per_cm3": 9.7e+20, "conduction_bottom_at": "M", "distance_to_the_next_conduction_band_of_its_spin_eV": 0.0, "distance_to_the_conduction_bottom_of_the_other_spin_eV": 1.68, "hole_mass_mₑ": "over 50", "hole_masses_by_direction_mₑ": {"in the ab plane": "over 50", "along c": "over 50"}, "hole_density_of_states_mass_mₑ": 24, "effective_density_of_valence_states_at_300_K_per_cm3": 2.9e+21, "valence_top_at": "L", "distance_to_the_next_valence_band_of_its_spin_eV": 0.0, "distance_to_the_valence_top_of_the_other_spin_eV": 1.1}, "structure": {"cell": {"a": 6.894, "c": 13.206}, "sites": [["Tl", "2b", 0, 0, 0], ["Mn", "2c", "1/3", "2/3", 0.25], ["Pu", "2d", "2/3", "1/3", 0.25], ["Cl", "12i", 0.0198, 0.3827, 0.1374]], "relaxed_in": "r²SCAN+U+rVV10 (U = 1.7 eV on Mn)", "starting_structure": "a calculated one from the Alexandria database"}, "ground_state": {"method": "r²SCAN+U+rVV10", "program": "dft", "energy_above_hull_meV_per_atom": 62, "magnetic_order": "ferrimagnetic"}, "notes_on_the_results": {"notes": ["Electrons, whose edge lies at M: 31.1 mₑ in the ab plane and 320 along c, with a harmonic mean of 44.5. Their density-of-states mass, that of one band with both spins which would hold as many carriers as all their valleys do, is 11.4 mₑ. At the edge's own wavevector, the next band of its spin lies 0.01 eV higher. Among the states within 0.1 eV of the edge, that vertical distance falls to zero. The other spin's edge lies about 1.68 eV higher.", "The valence band comes within 0.02 eV of its top at M too.", "Holes, whose edge lies at L: 1100 mₑ in the ab plane and 2800 along c, with a harmonic mean of 1400. Their band comes within 0.02 eV of that edge at M, where the gap counts as direct. Their density-of-states mass, that of one band with both spins which would hold as many carriers as all their valleys do, is 23.8 mₑ. Two bands of one spin meet at the edge, to within 5 meV. The other spin's edge lies about 1.10 eV lower.", "The gap of these bands, 1.08 eV, is well under HSE06's, 3.57, so their edges may be other states than the real ones, or have other shapes.", "A check of the slopes at some points suggests that the interpolation makes the holes about 10% too heavy.", "The remaining notes are on the crystal's structure and ground state.", "The ground state's moments on plutonium are the spins alone, without the orbital moments that spin–orbit coupling brings. The real moments on plutonium, and their order, may be quite different, or they may vanish.", "A distortion to a lower symmetry strains the crystal by up to 0.3% and shifts atoms by up to 0.03 Å, which is averaged out in the structure that is given."], "on_the_method": {"known_error": "We have no test on magnets or on bands as narrow as its electrons' and holes', whose masses depend strongly on the functional and the U, and whose real carriers often hop as small polarons."}}, "run_times": {"this_property": ["r²SCAN+U+rVV10 single point with band energies, 5 runs (18 atoms, 75 k-points, spin-polarised): from 57 s (bands at 40 k-points) to 5.8 min (bands at 320 k-points) on 16 vCPUs, summing to 15 min.", "BoltzTraP2, band interpolation and Boltzmann transport (18 atoms, 10 bands, 34 irreducible k-points): 4 s on 4 vCPUs (AMD EPYC).", "Together these used 4.0 vCPU-hours."]}}